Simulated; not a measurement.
{"formula": "C9H11FN2O5", "space_group": "P2_1", "property": "effective masses", "method": {"name": "r²SCAN+rVV10 without spin–orbit coupling or phonons, as the bare bands' conductivity masses, averaged over each edge's carriers at 300 K", "program": "The DFT code and BoltzTraP2 26.3.1"}, "notes": ["A carrier's mass is the harmonic mean over directions.", "The distance to the next band is the least at one k-point, among the states within 0.1 eV of the edge.", "A density-of-states mass gives the effective density of states at 300 K, and can lie under the conductivity mass where a band isn't parabolic.", "Values are capped at 50 mₑ. A heavier mass is only rough, and the interpolation's noise can make it far too light.", "Coordinates of k are in the reciprocal axes of the conventional cell.", "The remaining notes are on the crystal's structure and ground state.", "In a crystal of molecules, the gap in r²SCAN+rVV10 was typically 35 to 45% narrower than by G₀W₀ in our tests."], "structure": {"cell": {"a": 6.193, "b": 7.239, "c": 10.771, "beta": 93.34}, "sites": [["C", "2a", 0.047, 0, 0.1499], ["C", "2a", 0.0802, 0.6698, 0.1433], ["C", "2a", 0.2082, 0.4273, 0.5659], ["C", "2a", 0.2255, 0.2423, 0.6321], ["C", "2a", 0.2231, 0.027, 0.0843], ["C", "2a", 0.2415, 0.3034, 0.7687], ["C", "2a", 0.3167, 0.7489, 0.6447], ["C", "2a", 0.3313, 0.8714, 0.0369], ["C", "2a", 0.3635, 0.5447, 0.6457], ["H", "2a", 0.0466, 0.6136, 0.8172], ["H", "2a", 0.0874, 0.1519, 0.6099], ["H", "2a", 0.16, 0.7801, 0.6817], ["H", "2a", 0.2443, 0.4204, 0.468], ["H", "2a", 0.2809, 0.164, 0.0649], ["H", "2a", 0.314, 0.7968, 0.5485], ["H", "2a", 0.329, 0.2011, 0.8269], ["H", "2a", 0.3406, 0.5856, 0.0479], ["H", "2a", 0.4535, 0.0548, 0.6511], ["H", "2a", 0.4715, 0.8362, 0.8009], ["H", "2a", 0.472, 0.0222, 0.3828], ["O", "2a", 0.0216, 0.5154, 0.1724], ["O", "2a", 0.3508, 0.4719, 0.7712], ["O", "2a", 0.4243, 0.1675, 0.6008], ["O", "2a", 0.4854, 0.8482, 0.7114], ["O", "2a", 0.4853, 0.8788, 0.9671], ["N", "2a", 0.0284, 0.3285, 0.824], ["N", "2a", 0.2563, 0.7012, 0.0733], ["F", "2a", -0.0043, 0.4935, 0.5737]], "relaxed_in": "r²SCAN+rVV10", "starting_structure": "a measured one from the Crystallography Open Database"}, "values": {"electron_mass_mₑ": 6.1, "electron_masses_by_direction_mₑ": {"along b": 3.0, "along a": 6.3, "normal to the ab plane": "over 50"}, "electron_density_of_states_mass_mₑ": 6.2, "effective_density_of_conduction_states_at_300_K_per_cm3": 3.9e+20, "conduction_bottom_at": "zone-boundary point k = (0.5, 0, −0.5)", "distance_to_the_next_conduction_band_eV": 0.18, "hole_mass_mₑ": 14, "hole_masses_by_direction_mₑ": {"along a": 9.2, "along b": 13, "normal to the ab plane": 44}, "hole_density_of_states_mass_mₑ": 12, "effective_density_of_valence_states_at_300_K_per_cm3": 1e+21, "valence_top_at": "zone-boundary point k = (0.5, 0, 0)", "distance_to_the_next_valence_band_eV": 0.0}, "ground_state": {"method": "r²SCAN+rVV10", "program": "dft", "energy_above_hull_meV_per_atom": 245, "magnetic_order": "none"}, "notes_on_the_results": {"notes": ["The conduction band comes within 0.02 eV of its bottom at the zone-boundary point k = (0.5, 0, 0) too.", "Electrons, whose edge lies at the zone-boundary point k = (0.5, 0, −0.5): 3.01 mₑ along b, 6.32 along a and 840 normal to the ab plane, with a harmonic mean of 6.09. Their band comes within 0.02 eV of that edge at the zone-boundary point k = (0.5, 0, 0), where the gap counts as direct. Their density-of-states mass, with all bands and valleys, is 6.22 mₑ. At the edge's own wavevector, the next band lies 0.35 eV higher. Among the states within 0.1 eV of the edge, that vertical distance falls to about 0.18 eV."], "on_the_method": {"known_error": "We have no test on crystals of molecules or on bands as narrow as its electrons' and holes', whose masses depend strongly on the functional, and whose real carriers often hop as small polarons."}}, "run_times": {"this_property": ["r²SCAN+rVV10 single point with band energies, 6 runs (56 atoms, 24 k-points): from 23 s (bands at 2 k-points) to 2.5 min (bands at 320 k-points) on 16 vCPUs (Intel Xeon), summing to 7.0 min.", "BoltzTraP2, band interpolation and Boltzmann transport (56 atoms, 4 bands, 334 irreducible k-points): 4 s on 4 vCPUs (AMD EPYC).", "Together these used 1.9 vCPU-hours."]}}